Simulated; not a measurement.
{"formula": "WMo2Se6", "space_group": "P-6m2", "property": "piezoelectric response", "method": {"name": "r²SCAN+rVV10, from the Berry phases and stresses of strained cells, the Born charges and the vibrations at Γ, at 0 K, with the response to a field in r²SCAN", "program": "dft", "known_error": "In our tests of r²SCAN on three crystals like wurtzite, d₃₃ was 2 to 20% from the measured one, and a soft crystal's coefficients, or those whose electrons' and atoms' parts largely cancel, can be much further off."}, "notes": ["The coefficients are the independent ones of one domain, in Voigt's notation, with x along a and y in the plane of a and b. e is for a held strain, and d for a free crystal. Both change sign in the inverted crystal.", "The values leave out spin–orbit coupling."], "caution": "Some of these results are doubtful; see the notes after them.", "structure": {"cell": {"a": 3.303, "c": 20.28}, "sites": [["W", "1a", 0, 0, 0], ["Mo", "2h", "1/3", "2/3", 0.3235], ["Se", "2g", 0, 0, 0.2417], ["Se", "2g", 0, 0, 0.4052], ["Se", "2h", "1/3", "2/3", 0.0821]], "relaxed_in": "r²SCAN+rVV10", "starting_structure": "a calculated one from the Alexandria database"}, "values": {"largest_longitudinal_e_C_per_m2": null, "largest_longitudinal_d_pC_per_N": null, "largest_shear_d_pC_per_N": null, "size_of_hydrostatic_d_pC_per_N": null, "largest_longitudinal_g_mV_m_per_N": null, "largest_thickness_coupling_k2_percent": null, "largest_shear_thickness_coupling_k2_percent": null, "largest_clamped_film_e31f_C_per_m2": null, "largest_harvesting_figure_GPa": null, "e_C_per_m2": null, "d_pC_per_N": null}, "ground_state": {"method": "r²SCAN+rVV10", "program": "dft", "energy_above_hull_meV_per_atom": 9, "magnetic_order": "none"}, "notes_on_the_results": {"notes": ["No reliable coefficients were found. With the atoms free, the lowest eigenvalue of the elastic constants, which counts a shear's constant twice, is −310.9 GPa, and still −13.1 GPa with the vibrations and strains stiffened by their likely error, so in this method the structure is mechanically unstable. The lowest eigenvalue belongs to the strain ε₄, with x along a and y in the plane of a and b. What the strained cells gave in r²SCAN+rVV10 follows. Those numbers are for a cell that is held in this shape, and don't count as results. Elastic constants, with the atoms free and no field: C₁₁ = 185, C₁₂ = 42.6, C₁₃ = 8.7, C₃₃ = 42.4 and C₄₄ = −155 GPa. Piezoelectric stress coefficient, with x along a and y in the plane of a and b: e₂₂ = 0.23 C/m².", "The lowest vibration at Γ, at 5 cm⁻¹, is too near zero to tell whether the crystal would distort.", "The remaining notes are on the crystal's structure and ground state.", "At its size, the gap in r²SCAN+rVV10 is typically 20 to 40% too narrow, by our tests, and can be under half the real one."]}, "run_times": {"this_property": ["r²SCAN+rVV10 finite-difference Γ-point phonons with their ground state (9 atoms, 200 k-points): 2.0 min on 16 vCPUs (Intel Xeon).", "r²SCAN DFPT permittivity and Born charges with their ground state (9 atoms, 200 k-points, further k-points of its own for the field's response): 28 s on 16 vCPUs (Intel Xeon).", "r²SCAN+rVV10 single point with Berry-phase polarisation, 5 runs (9 atoms, 200 k-points): 32 to 67 s each on 4 vCPUs (Intel Xeon), summing to 3.9 min.", "Together these used 56 vCPU-minutes."]}}